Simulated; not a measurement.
{"formula": "LiTcO4·3H2O", "space_group": "P6_3mc", "property": "phonon spectrum", "method": {"name": "harmonic phonons by finite displacements in r²SCAN+rVV10", "program": "The DFT code for the forces and phonopy 4.13 for the interpolation, with our own scripts for the force constants and sums", "known_error": "In our tests of r²SCAN on insulators without moments, the highest optical frequency at Γ, without any longitudinal shift, was typically 1.3% from the measured one (91 crystals) and the entropy at 298 K 1.2% (62), with nine in ten within about 6 and 4%, but one soft polar mode was 30% too low."}, "notes": ["The force constants are from frozen waves at 4 distinct wavevectors, on a superlattice that is at least 10 Å across.", "The LO–TO splitting is from Born charges and ε∞ found by perturbation theory with r²SCAN.", "The optical frequencies at Γ are without the shift of the longitudinal modes.", "The sums over the modes are given whether or not the crystal survives to each temperature, and leave out anharmonicity and thermal expansion.", "An instability between the calculated wavevectors could be missed, as could a weak one to a uniform strain.", "The Debye temperature is that of a Debye spectrum with the same mean frequency, and can lie far from the usual one, which rests on the sound waves.", "The dispersion's lines are in the reciprocal axes of the conventional cell, and run from Γ up to the wave that doubles the primitive cell. A point with * is interpolated, which is least sure for the lowest branches, and can make a real mode imaginary. At ζ = 0 the longitudinal modes have their shift for that direction.", "The remaining notes are on the crystal's structure and ground state.", "The gap in r²SCAN+rVV10 is typically 20 to 30% too narrow, by our tests."], "caution": "Some of these results are doubtful; see the notes after them.", "values": {"has_imaginary_modes": false, "highest_frequency_cm-1": 3659, "optical_frequencies_at_gamma_cm-1": [57, 58, 75, 75, 94, 97, 111, 111, 130, 130, 150, 150, 169, 169, 170, 184, 184, 204, 204, 205, 227, 228, 228, 234, 234, 274, 276, 276, 296, 300, 330, 339, 339, 344, 344, 347, 350, 350, 351, 351, 380, 380, 446, 464, 491, 510, 510, 517, 534, 534, 567, 571, 571, 613, 613, 671, 709, 709, 727, 727, 731, 902, 902, 914, 933, 933, 940, 952, 955, 1634, 1634, 1637, 1637, 1659, 1698, 3565, 3565, 3577, 3577, 3587, 3610, 3611, 3611, 3614, 3614, 3618, 3618], "highest_longitudinal_frequency_at_gamma_cm-1": 3659, "frequencies_at_zone_boundary_cm-1": {"M": [46, 49, 63, 64, 67, 87, 96, 102, 110, 117, 134, 135, 138, 145, 150, 153, 157, 160, 185, 185, 193, 210, 210, 227, 229, 235, 244, 250, 269, 275, 275, 287, 298, 333, 335, 337, 339, 342, 345, 351, 354, 355, 373, 374, 382, 452, 470, 491, 504, 508, 522, 536, 541, 562, 567, 579, 603, 643, 675, 704, 705, 727, 730, 735, 901, 917, 925, 937, 945, 950, 954, 954, 1633, 1639, 1644, 1649, 1670, 1673, 3566, 3568, 3572, 3576, 3579, 3610, 3610, 3611, 3615, 3618, 3643, 3652], "L": [59, 59, 75, 75, 97, 97, 106, 106, 123, 123, 131, 131, 136, 136, 141, 141, 166, 166, 174, 174, 188, 188, 193, 193, 238, 238, 244, 244, 280, 280, 321, 321, 325, 325, 330, 330, 336, 336, 347, 347, 357, 357, 360, 360, 419, 419, 464, 464, 533, 533, 540, 540, 600, 600, 628, 628, 632, 632, 666, 666, 676, 676, 718, 718, 915, 915, 922, 922, 949, 949, 963, 963, 1636, 1636, 1648, 1648, 1656, 1656, 3570, 3570, 3575, 3575, 3581, 3581, 3610, 3610, 3616, 3616, 3639, 3639], "A": [64, 64, 64, 64, 68, 68, 81, 81, 121, 121, 121, 121, 145, 145, 145, 145, 165, 165, 186, 186, 186, 186, 187, 187, 234, 234, 234, 234, 287, 287, 323, 323, 323, 323, 331, 331, 341, 341, 341, 341, 360, 360, 360, 360, 418, 418, 457, 457, 539, 539, 539, 539, 597, 597, 630, 630, 630, 630, 679, 679, 679, 679, 717, 717, 920, 920, 920, 920, 947, 947, 963, 963, 1636, 1636, 1636, 1636, 1674, 1674, 3570, 3570, 3570, 3570, 3595, 3595, 3611, 3611, 3616, 3616, 3616, 3616]}, "dispersion_cm-1": {"(ζ, 0, 0)": {"ζ = 0": [0, 0, 0, 57, 58, 75, 75, 94, 97, 111, 111, 130, 136, 150, 157, 169, 170, 170, 184, 184, 204, 204, 205, 227, 228, 234, 234, 243, 274, 276, 276, 296, 300, 330, 339, 341, 344, 344, 347, 350, 350, 351, 356, 380, 385, 446, 464, 491, 510, 510, 517, 534, 535, 567, 571, 571, 613, 660, 671, 709, 710, 727, 727, 731, 902, 914, 933, 933, 940, 952, 952, 955, 1634, 1637, 1637, 1644, 1659, 1698, 3565, 3565, 3577, 3579, 3587, 3610, 3611, 3611, 3614, 3618, 3618, 3659], "ζ = 1/4*": [27, 36, 52, 66, 74, 75, 84, 93, 101, 111, 119, 134, 137, 149, 154, 160, 162, 169, 184, 184, 198, 208, 209, 227, 228, 238, 239, 242, 271, 275, 276, 292, 298, 330, 337, 340, 340, 342, 346, 351, 352, 354, 366, 376, 384, 449, 468, 491, 507, 509, 519, 535, 538, 565, 569, 574, 608, 652, 673, 706, 708, 727, 729, 733, 901, 915, 929, 935, 943, 951, 953, 955, 1633, 1639, 1640, 1649, 1657, 1691, 3565, 3566, 3577, 3578, 3579, 3610, 3611, 3611, 3614, 3618, 3631, 3657], "ζ = 1/2": [46, 49, 63, 64, 67, 87, 96, 102, 110, 117, 134, 135, 138, 145, 150, 153, 157, 160, 185, 185, 193, 210, 210, 227, 229, 235, 244, 250, 269, 275, 275, 287, 298, 333, 335, 337, 339, 342, 345, 351, 354, 355, 373, 374, 382, 452, 470, 491, 504, 508, 522, 536, 541, 562, 567, 579, 603, 643, 675, 704, 705, 727, 730, 735, 901, 917, 925, 937, 945, 950, 954, 954, 1633, 1639, 1644, 1649, 1670, 1673, 3566, 3568, 3572, 3576, 3579, 3610, 3610, 3611, 3615, 3618, 3643, 3652]}, "(ζ, ζ, 0)": {"ζ = 0": [0, 0, 0, 57, 58, 75, 75, 94, 97, 111, 111, 130, 136, 150, 157, 169, 170, 170, 184, 184, 204, 204, 205, 227, 228, 234, 234, 243, 274, 276, 276, 296, 300, 330, 339, 341, 344, 344, 347, 350, 350, 351, 356, 380, 385, 446, 464, 491, 510, 510, 517, 534, 535, 567, 571, 571, 613, 660, 671, 709, 710, 727, 727, 731, 902, 914, 933, 933, 940, 952, 952, 955, 1634, 1637, 1637, 1644, 1659, 1698, 3565, 3565, 3577, 3579, 3587, 3610, 3611, 3611, 3614, 3618, 3618, 3659], "ζ = 1/3*": [46, 57, 57, 71, 79, 79, 92, 114, 114, 117, 135, 135, 140, 140, 145, 152, 152, 166, 185, 185, 192, 209, 209, 227, 232, 232, 249, 249, 270, 275, 275, 286, 298, 331, 331, 340, 342, 342, 344, 353, 353, 356, 372, 372, 383, 453, 470, 492, 505, 505, 522, 539, 539, 561, 571, 571, 623, 623, 676, 704, 704, 725, 734, 734, 903, 920, 920, 940, 947, 947, 954, 954, 1635, 1635, 1648, 1659, 1666, 1666, 3567, 3569, 3569, 3578, 3578, 3610, 3610, 3610, 3615, 3620, 3648, 3648], "ζ = 1/2": [46, 49, 63, 64, 67, 87, 96, 102, 110, 117, 134, 135, 138, 145, 150, 153, 157, 160, 185, 185, 193, 210, 210, 227, 229, 235, 244, 250, 269, 275, 275, 287, 298, 333, 335, 337, 339, 342, 345, 351, 354, 355, 373, 374, 382, 452, 470, 491, 504, 508, 522, 536, 541, 562, 567, 579, 603, 643, 675, 704, 705, 727, 730, 735, 901, 917, 925, 937, 945, 950, 954, 954, 1633, 1639, 1644, 1649, 1670, 1673, 3566, 3568, 3572, 3576, 3579, 3610, 3610, 3611, 3615, 3618, 3643, 3652]}, "(0, 0, ζ)": {"ζ = 0": [0, 0, 0, 58, 58, 75, 75, 94, 97, 111, 111, 130, 130, 150, 150, 169, 169, 170, 184, 184, 204, 204, 205, 227, 228, 228, 234, 234, 274, 276, 276, 297, 315, 337, 339, 339, 344, 344, 347, 350, 350, 351, 351, 380, 380, 446, 464, 491, 510, 510, 517, 534, 534, 571, 571, 613, 613, 671, 697, 709, 709, 727, 727, 731, 902, 902, 933, 933, 940, 950, 952, 970, 1634, 1634, 1637, 1637, 1662, 1698, 3565, 3565, 3577, 3577, 3587, 3610, 3611, 3611, 3614, 3614, 3618, 3618], "ζ = 1/4*": [35, 35, 45, 66, 76, 76, 85, 93, 100, 112, 112, 124, 124, 156, 156, 164, 164, 167, 167, 175, 200, 204, 204, 210, 230, 230, 233, 233, 278, 293, 293, 295, 329, 337, 337, 341, 342, 342, 350, 350, 354, 354, 354, 369, 369, 450, 462, 471, 526, 526, 541, 542, 542, 583, 583, 627, 627, 650, 689, 689, 704, 714, 714, 728, 908, 908, 930, 930, 943, 949, 956, 968, 1634, 1634, 1637, 1637, 1664, 1690, 3567, 3567, 3575, 3575, 3588, 3606, 3611, 3611, 3615, 3615, 3617, 3617], "ζ = 1/2": [64, 64, 64, 64, 68, 68, 81, 81, 121, 121, 121, 121, 145, 145, 145, 145, 165, 165, 186, 186, 186, 186, 187, 187, 234, 234, 234, 234, 287, 287, 323, 323, 323, 323, 331, 331, 341, 341, 341, 341, 360, 360, 360, 360, 418, 418, 457, 457, 539, 539, 539, 539, 597, 597, 630, 630, 630, 630, 679, 679, 679, 679, 717, 717, 920, 920, 920, 920, 947, 947, 963, 963, 1636, 1636, 1636, 1636, 1674, 1674, 3570, 3570, 3570, 3570, 3595, 3595, 3611, 3611, 3616, 3616, 3616, 3616]}}, "density_of_states": {"bin_width_cm-1": 200, "percent_of_modes": [24, 26, 11, 10, 9, 0, 0, 0, 7, 0, 0, 0, 0, 0, 0, 0, 0, 6, 7]}, "mean_frequency_cm-1": 907, "mean_frequency_by_element_cm-1": {"Li": 347, "Tc": 296, "O": 412, "H": 1681}, "debye_temperature_of_the_mean_frequency_K": 1741, "widest_gap_cm-1": 1867, "branch_groups": [{"branches": 28, "range_cm-1": [0, 250], "kinetic_energy_percent": {"O": 77, "Tc": 14}}, {"branches": 20, "range_cm-1": [269, 492], "kinetic_energy_percent": {"O": 58, "Li": 23, "H": 14}}, {"branches": 16, "range_cm-1": [504, 735], "kinetic_energy_percent": {"H": 90}}, {"branches": 8, "range_cm-1": [901, 970], "kinetic_energy_percent": {"O": 84, "Tc": 15}}, {"branches": 6, "range_cm-1": [1633, 1698], "kinetic_energy_percent": {"H": 93}}, {"branches": 12, "range_cm-1": [3565, 3659], "kinetic_energy_percent": {"H": 94}}], "zero_point_energy_meV_per_atom": 168.8, "vibrational_free_energy_meV_per_atom": {"50 K": 169, "100 K": 167, "200 K": 159, "298 K": 146, "600 K": 77, "1000 K": -59}, "vibrational_entropy_J_per_K_mol_atoms": {"50 K": 1.3, "100 K": 4.4, "200 K": 10.6, "298 K": 15.8, "600 K": 27.5, "1000 K": 37.5}, "isochoric_heat_capacity_J_per_K_mol_atoms": {"50 K": 2.7, "100 K": 6.4, "200 K": 11.5, "298 K": 14.5, "600 K": 18.6, "1000 K": 20.8}, "isochoric_specific_heat_at_298_K_J_per_g_K": 0.978, "mean_on_site_force_constant_N_per_m": {"Li": 56, "Tc": 1146, "O": 409, "H": 277}, "rms_displacement_along_one_axis_at_298_K_Å": {"Li": 0.143, "Tc": 0.109, "O": 0.143, "H": 0.192}, "rms_displacement_along_one_axis_at_0_K_Å": {"Li": 0.092, "Tc": 0.041, "O": 0.073, "H": 0.149}, "rms_displacement_by_axis_at_298_K_Å": {"Li": {"c": 0.14, "perpendicular to c": 0.144}, "Tc": {"c": 0.131, "perpendicular to c": 0.096}, "O": {"c": 0.161, "perpendicular to c": 0.133}, "H": {"c": 0.22, "perpendicular to c": 0.176}}}, "structure": {"cell": {"a": 7.782, "c": 5.3}, "sites": [["Li", "2a", 0, 0, 0], ["Tc", "2b", "1/3", "2/3", 0.2021], ["O", "2b", "1/3", "2/3", 0.8808], ["O", "6c", 0.1216, 0.8784, 0.7498], ["O", "6c", 0.454, 0.546, 0.3062], ["H", "12d", 0.0667, 0.3314, 0.7543]], "relaxed_in": "r²SCAN+rVV10", "starting_structure": "a calculated one from the Materials Project"}, "ground_state": {"method": "r²SCAN+rVV10", "program": "dft", "energy_above_hull_meV_per_atom": 0, "magnetic_order": "none"}, "notes_on_the_results": {"notes": ["The zone's boundary is listed only where a wave doubles the cell. The softest mode there has 81% of its kinetic energy on O and 12% on Li, and moves the atoms mostly along c.", "The displacements are rough, since they rest on long waves that slide layers, chains or molecules past one another."]}, "run_times": {"this_property": ["r²SCAN+rVV10 single point (30 atoms, 72 k-points): 22 s on 4 vCPUs (AMD EPYC).", "r²SCAN+rVV10 single point, 80 runs: from 9 s (30 atoms, 72 k-points) to 28 s (60 atoms, 36 k-points) on 16 vCPUs (AMD EPYC), summing to 26 min.", "r²SCAN DFPT permittivity and Born charges with their ground state (30 atoms, 45 k-points, further k-points of its own for the field's response): 12 s on 16 vCPUs (AMD EPYC).", "phonopy, phonon spectrum and thermal properties from given force constants (30 atoms): 6 s on 4 vCPUs (AMD EPYC).", "phonopy, phonon density of states from given force constants (30 atoms): 4 s on 4 vCPUs (AMD EPYC).", "phonopy, phonon dispersion from given force constants (30 atoms): 2 s on 4 vCPUs (AMD EPYC).", "Together these used 6.9 vCPU-hours."]}}